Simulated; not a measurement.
{"formula": "Ca3ZnN", "space_group": "Pm-3m", "property": "band gap and magnetic moments under pressure", "method": {"name": "r²SCAN, from cells of slightly less and more volume with the shape and atoms relaxed, at 0 K", "program": "dft", "known_error": "In our tests of r²SCAN on nine mostly stiff crystals without moments, the gap's dE/d ln V was on average 1.0 eV from the measured one and its dE/dP 7 meV per GPa, though a soft crystal's error per GPa can be many times that, and those tests say nothing of a magnet's slopes."}, "notes": ["The remaining notes are on the crystal's structure and ground state.", "r²SCAN can choose the wrong magnetic order, or give one to a crystal that really has none."], "caution": "Some of these results are doubtful; see the notes after them.", "values": {"gap_slope_with_pressure_meV_per_GPa": -11.4, "gap_slope_with_log_volume_eV": 0.58, "least_direct_gap_slope_with_log_volume_eV": -0.01, "log_moment_slope_with_log_volume": -0.12, "hydrostatic_bulk_modulus_GPa": 51.3}, "structure": {"cell": {"a": 4.868}, "sites": [["Ca", "3c", 0, 0.5, 0.5], ["Zn", "1a", 0, 0, 0], ["N", "1b", 0.5, 0.5, 0.5]], "relaxed_in": "r²SCAN", "starting_structure": "a calculated one from the Alexandria database"}, "ground_state": {"method": "r²SCAN", "program": "dft", "energy_above_hull_meV_per_atom": 32, "band_gap_eV": 0.42, "magnetic_order": "antiferromagnetic"}, "notes_on_the_results": {"notes": ["With 2% less and more volume (steps of 0.02 in ln V), and the shape and atoms relaxed, in the same magnetic order, the pressure changes by +1.07 and −0.98 GPa, which is a bulk modulus of 51.3 GPa.", "The r²SCAN gap changes by −12 meV when squeezed and by +11 meV when stretched, so dE/d ln V is 0.58 eV and dE/dP is −11.4 meV per GPa.", "The least direct gap changes by 0 meV when squeezed and by −1 meV when stretched, so its dE/d ln V is −0.01 eV and its dE/dP is 0.2 meV per GPa.", "The integral of the spin density's size, which is 0.32 μB per atom, changes by +0.24% when squeezed and by −0.24% when stretched, so d ln m/d ln V is −0.12.", "A slope of under 1 eV in the volume is within the method's error, so even its sign is unsure.", "The remaining notes are on the crystal's structure and ground state.", "In r²SCAN, a gap as narrow as this crystal's is often half the real one, or less."]}, "run_times": {"this_property": ["r²SCAN relaxation in a fixed cell, 3 runs (10 atoms, 6×6×6 k-mesh, spin-polarised, 1 step): 4 to 5 s each on 16 vCPUs (AMD EPYC), summing to 13 s.", "r²SCAN single point with band energies, 3 runs (10 atoms, 6×6×6 k-mesh, bands at 23 k-points, spin-polarised): 25 to 30 s each on 4 vCPUs (Intel Xeon), summing to 81 s.", "Together these used 8.9 vCPU-minutes."]}}